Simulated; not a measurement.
{"formula": "SnNb2O6", "space_group": "C2/c", "property": "relaxed structure and ground state", "method": {"name": "AM05", "program": "VASP 6.6.1", "in_general": "The crystal is relaxed with density functional theory in VASP, a plane-wave PAW code, using AM05, a GGA functional, with spin. DFT starts from a learned potential's guess (PET-MAD or PET-OMat) where that lies near the starting structure, and from the starting structure too where the guess goes far. A few collinear magnetic orders are tried wherever a moment survives, and the relaxation keeps the starting symmetry unless such an order lowers it. All this is at 0 K, for perfectly ordered crystals, without zero-point energy, spin–orbit coupling, a Hubbard U or long-range dispersion forces. VASP gives the energies, forces and stresses, and our own optimiser moves the atoms and the cell, with the stress corrected for the finite cutoff."}, "structure": {"cell": {"a": 17.175, "b": 4.877, "c": 5.592, "beta": 91.84}, "sites": [["Sn", "4e", 0, 0.2292, 0.25], ["Nb", "8f", 0.1702, 0.2409, 0.6711], ["O", "8f", 0.0733, 0.0799, 0.5915], ["O", "8f", 0.1433, 0.4668, 0.9182], ["O", "8f", 0.2197, 0.0571, 0.3524]], "relaxed_in": "AM05", "starting_structure": "a measured one from the Crystallography Open Database", "before_relaxation": {"space_group": "C2/c", "cell": {"a": 17.093, "b": 4.877, "c": 5.558, "beta": 90.85}, "sites": [["Sn", "4e", 0, 0.2405, 0.25], ["Nb", "8f", 0.1699, 0.2419, 0.6723], ["O", "8f", 0.0731, 0.0799, 0.5987], ["O", "8f", 0.1426, 0.4581, 0.9308], ["O", "8f", 0.2192, 0.0632, 0.3527]]}}, "values": {"volume_Å3_per_atom": 13.01, "density_g_per_cm3": 5.68, "band_gap_eV": 1.77, "least_direct_gap_eV": 1.86, "magnetic_order": "none"}, "measured": ["Measured at an unlisted temperature: a = 17.093 Å, b = 4.877 Å, c = 5.558 Å and β = 90.85° (Ercit and Černý, The Canadian Mineralogist 26, 899, 1988; COD 9004194). The relaxed volume is 1.1% larger. In the measured cell, the relaxed fractional coordinates put every atom within 0.09 Å of its measured place."], "notes_on_the_results": {"notes": ["Relaxed SnNb₂O₆: space group C2/c, 18 atoms in the primitive cell, 13.01 Å³ per atom, 5.68 g/cm³", "Neighbours: Sn has 4 O (2 at 2.17 and 2 at 2.37 Å) [SnO₄, all to one side, with angles of 76, 79, 92 and 144°]. Nb has 6 O at 1.84 to 2.19 Å [NbO₆ octahedron, uneven bonds, angles 77 to 101°]. O1 has 1 Nb at 1.88 Å and 2 Sn at 2.17 and 2.37 Å. O2 has 2 Nb at 1.84 and 2.05 Å (151° apart). O3 has 3 Nb (1 at 1.95, 1 at 2.14 and 1 at 2.19 Å). The shortest Nb–Nb distance is 3.39 Å, Sn–Sn 3.58 Å and Sn–Nb 3.70 Å.", "Elemental O couldn't be calculated in AM05, so there is no formation energy.", "Magnetism: no moments survive from a start with parallel spins.", "Band gap (AM05): 1.77 eV, indirect, from the zone-boundary point k = (1, 0, 0) to a point near k = (0.98, 0.26, −0.14). The least direct gap is 1.86 eV, at a point near k = (0.99, 0.22, 0.05). Here k is in the reciprocal axes of the conventional cell."]}, "run_times": {"this_calculation": ["VASP, AM05 single point, 2 runs (18 atoms): 65 s (25 k-points, spin-polarised, light settings) and 73 s (100 k-points) on 32 vCPUs (Intel Xeon).", "The learned potential PET-OMat, finite-difference Hessian to precondition DFT's relaxation (18 atoms): 9 s on 4 vCPUs (Intel Xeon).", "VASP, AM05 relaxation (18 atoms, 25 k-points, 5 steps): 3.0 min on 32 vCPUs (Intel Xeon).", "VASP, AM05 single point with band energies (18 atoms, 36 k-points, bands at 132 k-points): 9.8 min on 32 vCPUs (Intel Xeon).", "Together these used 8.1 vCPU-hours."]}}